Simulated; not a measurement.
{"formula": "C13H13FN2O3", "space_group": "P-1", "property": "Bader charges", "method": {"name": "r²SCAN+rVV10, with Bader's analysis of the density", "program": "our DFT code", "known_error": "In our tests on over 100 crystals, our DFT code's and VASP's mean charges of an element differed by 0.01 e in the median, and by about 0.3 e at most, in perchlorates, where our DFT code's match a calculation with all the electrons."}, "notes": ["Sites are numbered by element in the order of the structure's list, and are given only where an element's atoms differ by 0.05 e or more.", "A Bader charge is not an oxidation state: in a salt it's usually smaller, and in an alloy it also counts how the atoms share the space.", "Our own script averages the atoms' charges, and gives any maximum of the density on a bond between two like atoms of a non-metal or metalloid to those atoms.", "The remaining notes are on the crystal's structure and ground state.", "In a crystal of molecules, the gap in r²SCAN+rVV10 was typically 35 to 45% narrower than by G₀W₀ in our tests."], "structure": {"cell": {"a": 6.808, "b": 7.765, "c": 12.477, "alpha": 82.39, "beta": 79.94, "gamma": 69.16}, "sites": [["C", "2i", 0.0357, 0.3309, 0.2786], ["C", "2i", 0.0782, 0.4445, 0.1901], ["C", "2i", 0.1206, 0.8494, 0.3722], ["C", "2i", 0.1103, 0.1377, 0.2807], ["C", "2i", 0.2031, 0.3609, 0.0972], ["C", "2i", 0.2336, 0.0579, 0.1868], ["C", "2i", 0.2164, 0.6413, 0.9843], ["C", "2i", 0.2246, 0.917, 0.8721], ["C", "2i", 0.2774, 0.1693, 0.0963], ["C", "2i", 0.2852, 0.7233, 0.8862], ["C", "2i", 0.4129, 0.6133, 0.7966], ["C", "2i", 0.4085, 0.2418, 0.4788], ["C", "2i", 0.4309, 0.384, 0.3878], ["H", "2i", 0.0703, 0.7999, 0.4542], ["H", "2i", 0.0103, 0.5931, 0.1943], ["H", "2i", 0.0434, 0.8145, 0.3125], ["H", "2i", 0.1189, 0.7278, 0.0488], ["H", "2i", 0.2926, 0.7893, 0.3517], ["H", "2i", 0.2953, 0.9092, 0.184], ["H", "2i", 0.2778, 0.4767, 0.3661], ["H", "2i", 0.3495, 0.3864, 0.9378], ["H", "2i", 0.3689, 0.1077, 0.0224], ["H", "2i", 0.3256, 0.3087, 0.5534], ["H", "2i", 0.3181, 0.1629, 0.4579], ["H", "2i", 0.4356, 0.8536, 0.5056], ["H", "2i", 0.4817, 0.5326, 0.5934], ["O", "2i", 0.0556, 0.0457, 0.3739], ["O", "2i", 0.4499, 0.7162, 0.7062], ["O", "2i", 0.4792, 0.4433, 0.8025], ["N", "2i", 0.1756, 0.0769, 0.8599], ["N", "2i", 0.2602, 0.4601, 0.0023], ["F", "2i", 0.0837, 0.5915, 0.6303]], "relaxed_in": "r²SCAN+rVV10", "starting_structure": "a measured one from the Crystallography Open Database"}, "values": {"mean_charges_e": {"C": 0.43, "H": 0.1, "O": -1.18, "N": -1.35, "F": -0.69}, "charges_of_unlike_sites_e": {"C1": 0.49, "C2": 0.03, "C3": 0.43, "C4": 0.6, "C5": 0.39, "C6": 0.0, "C7": 0.56, "C8": 0.93, "C9": 0.0, "C10": 0.14, "C11": 1.62, "C12": 0.0, "C13": 0.44, "H1": 0.08, "H2": 0.12, "H3": 0.05, "H4": 0.15, "H5": 0.05, "H6": 0.09, "H7": 0.04, "H8": 0.5, "H9": 0.06, "H10": 0.04, "H11": 0.03, "H12": 0.03, "H13": 0.05, "O1": -1.15, "O2": -1.14, "O3": -1.24}, "mean_basin_volumes_Å3": {"C": 8.8, "H": 6.1, "O": 15.4, "N": 17.6, "F": 15.8}}, "ground_state": {"method": "r²SCAN+rVV10", "program": "our DFT code", "energy_above_hull_meV_per_atom": 275, "magnetic_order": "none"}, "notes_on_the_results": {"notes": ["The basins leave out 4% of the cell, where the density is under 0.001 electrons per bohr³.", "The remaining notes are on the crystal's structure and ground state.", "Its volume ends 10% smaller and its cell's c ends 7% shorter than in the measured structure from which it began. The calculation leaves out thermal and zero-point expansion."]}, "run_times": {"this_property": ["Our DFT code, r²SCAN+rVV10 single point with Bader charges (64 atoms, 80 k-points): 34 s on 16 vCPUs (AMD EPYC)."]}}